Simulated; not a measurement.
{"formula": "LaPtSn3", "space_group": "Cmmm", "property": "Bader charges", "method": {"name": "r²SCAN, with Bader's analysis of the density", "program": "our DFT code", "known_error": "In our tests on over 100 crystals, our DFT code's and VASP's mean charges of an element differed by 0.01 e in the median, and by about 0.3 e at most, in perchlorates, where our DFT code's match a calculation with all the electrons."}, "notes": ["Sites are numbered by element in the order of the structure's list, and are given only where an element's atoms differ by 0.05 e or more.", "A Bader charge is not an oxidation state: in a salt it's usually smaller, and in an alloy it also counts how the atoms share the space.", "Our own script averages the atoms' charges, and gives any maximum of the density on a bond between two like atoms of a non-metal or metalloid to those atoms.", "Electrons between the atoms, as in an electride, count as an atom's unless the density has a maximum there.", "The values leave out spin–orbit coupling.", "The remaining notes are on the crystal's structure and ground state.", "r²SCAN puts grey tin, the reference for Sn, about 0.1 eV per atom too far below white tin, the metal (against the real difference in Mehl et al., arXiv:2010.07168). So a metal's formation energy can be about 0.1 eV too high for each Sn atom, as our fit to measured intermetallics also finds, with a wide scatter. That changes its energy above the hull only where elemental Sn is a competing phase."], "structure": {"cell": {"a": 4.624, "b": 24.687, "c": 4.561}, "sites": [["La", "4i", 0, 0.1672, 0], ["Pt", "4j", 0, 0.3867, 0.5], ["Sn", "4i", 0, 0.4424, 0], ["Sn", "4j", 0, 0.0579, 0.5], ["Sn", "4j", 0, 0.282, 0.5]], "relaxed_in": "r²SCAN", "starting_structure": "a calculated one from the Alexandria database"}, "values": {"mean_charges_e": {"La": 1.53, "Pt": -1.42, "Sn": -0.03}, "charges_of_unlike_sites_e": {"Sn1": 0.22, "Sn2": 0.19, "Sn3": -0.52}, "mean_basin_volumes_Å3": {"La": 24.3, "Pt": 26.1, "Sn": 26.6}}, "ground_state": {"method": "r²SCAN", "program": "our DFT code", "energy_above_hull_meV_per_atom": 11, "magnetic_order": "none"}, "run_times": {"this_property": ["Our DFT code, r²SCAN single point with Bader charges (10 atoms, 336 k-points): 51 s on 4 vCPUs (AMD EPYC)."]}}